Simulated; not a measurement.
{"formula": "C7H6ClFN2S", "space_group": "P-1", "property": "spin–orbit splittings at the band edges", "method": {"name": "r²SCAN with spin–orbit coupling", "program": "dft", "known_error": "In our tests on 11 semiconductors with no atom heavier than tellurium, r²SCAN's split-off energies were typically 5% under the measured ones (in Carrier and Wei, arXiv:cond-mat/0403409), while its gaps are usually too narrow, and its spin splittings have had only one test against measurement (Sakano et al., arXiv:1205.3005)."}, "notes": ["The bands, and so the gap, were made self-consistent with spin–orbit coupling, with no atom moved.", "The crystal has an inversion, which with time reversal keeps every level twofold, so no band's spins are split.", "Coordinates of k are in the reciprocal axes of the conventional cell.", "The remaining notes are on the crystal's structure and ground state.", "In a crystal of molecules, the gap in r²SCAN+rVV10 was typically 35 to 45% narrower than by G₀W₀ in our tests."], "caution": "Some of these results are doubtful; see the notes after them.", "structure": {"cell": {"a": 5.339, "b": 8.38, "c": 9.471, "alpha": 104.18, "beta": 95.66, "gamma": 93.76}, "sites": [["C", "2i", 0.074, 0.446, 0.2493], ["C", "2i", 0.0883, 0.7877, 0.0131], ["C", "2i", 0.134, 0.3141, 0.0023], ["C", "2i", 0.1454, 0.6587, 0.7636], ["C", "2i", 0.2142, 0.4323, 0.1317], ["C", "2i", 0.229, 0.7741, 0.8959], ["C", "2i", 0.3731, 0.7691, 0.5905], ["H", "2i", 0.1367, 0.5373, 0.3513], ["H", "2i", 0.1212, 0.9217, 0.6865], ["H", "2i", 0.3285, 1.0094, 0.5896], ["H", "2i", 0.348, 0.5287, 0.6005], ["H", "2i", 0.3855, 0.5127, 0.1401], ["H", "2i", 0.4039, 0.8519, 0.9078], ["N", "2i", 0.2694, 0.9109, 0.6273], ["N", "2i", 0.2913, 0.6433, 0.6451], ["S", "2i", 0.3967, 0.2553, 0.5232], ["Cl", "2i", 0.1965, 0.9245, 0.1794], ["F", "2i", 0.2703, 0.2985, 0.8887]], "relaxed_in": "r²SCAN+rVV10", "starting_structure": "a measured one from the Crystallography Open Database"}, "values": {"r²SCAN_gap_without_the_coupling_eV": 3.44, "r²SCAN_gap_with_the_coupling_eV": 3.44, "valence_top_at": "zone-boundary point k = (0.5, 0, −0.5)", "conduction_bottom_at": "near k = (0.46, −0.21, 0.29)", "valence_spin_splitting_meV": 0, "valence_spin_splitting_coefficient_α_eV_Å": 0, "conduction_spin_splitting_meV": 0, "conduction_spin_splitting_coefficient_α_eV_Å": 0}, "ground_state": {"method": "r²SCAN+rVV10", "program": "dft", "energy_above_hull_meV_per_atom": 280, "magnetic_order": "none"}, "notes_on_the_results": {"notes": ["Without the coupling, the valence edge at the zone-boundary point k = (0.5, 0, −0.5) has three levels within 188 meV. With it, the second pair of levels there lies 134 meV lower than the first, and the third 190 meV lower. The closest fit to one threefold level has a split-off energy of under 1 meV. That doesn't count as a value, since the fit misses one of the levels by 3.5 meV.", "Without the coupling, the conduction edge isn't a threefold level that lies clear of the other bands, so it gets no split-off energy."]}, "run_times": {"this_property": ["r²SCAN single point, 2 runs (36 atoms): 6 s (24 k-points) and 13 s (108 k-points) on 16 vCPUs (AMD EPYC).", "r²SCAN single point with band energies, 3 runs (36 atoms, 24 k-points): from 7 s (bands at 15 k-points) to 13 s (bands at 115 k-points) on 16 vCPUs (AMD EPYC), summing to 30 s.", "r²SCAN+SOC single point with band energies (36 atoms, 24 k-points, with a search for the band edges over many further k-points): 23 s on 16 vCPUs (AMD EPYC).", "Together these used 19 vCPU-minutes."]}}